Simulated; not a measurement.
{"formula": "CeB6", "space_group": "Pm-3m", "property": "a calculation that gave no result", "of": "relaxed structure and ground state", "method": {"name": "r²SCAN+D4", "program": "dft", "in_general": "The crystal is relaxed with density functional theory in a plane-wave PAW code, using r²SCAN+D4, with spin. That is r²SCAN, a meta-GGA functional, with the D4 correction for dispersion forces. DFT starts from a learned potential's guess (PET-MAD or PET-OMat) where that lies near the starting structure, and from the starting structure too where the guess goes far. A few collinear magnetic orders are tried wherever a moment survives, and the relaxation keeps the starting symmetry unless such an order lowers it. All this is at 0 K, for perfectly ordered crystals, without zero-point energy, spin–orbit coupling or a Hubbard U. D4 adds an attraction between pairs of atoms, whose strength goes by their elements, their numbers of neighbours and their estimated charges, and a term for triples. For many elements the pairs' strength can change abruptly with the number of neighbours, which put steps of up to 40 meV per atom in the energies of their measured crystals as we scaled the cells. Such steps turned up with Be, Na, Mg, K, Ca, Cr, Mn, Fe, Co, Ni, Rb, Sr, Tc, Ru, Pd, In, Sn, Cs, Ba, Eu, Re, Os, Tl and Pb, though seldom with some of them. Smaller ones, of up to about 7 meV per atom, also turned up with some of the other elements, most often Mo and W."}, "notes": ["Its times may leave out other runs that it had begun."], "structure": {"relaxed_in": null, "starting_structure": "a measured one from the Crystallography Open Database", "before_relaxation": {"space_group": "Pm-3m", "cell": {"a": 4.141}, "sites": [["Ce", "1a", 0, 0, 0], ["B", "6f", 0.2011, 0.5, 0.5]]}}, "notes_on_the_results": {"notes": ["The electrons settled in another state when the bands were calculated."]}, "run_times": {"this_calculation": ["r²SCAN+D4 single point, 9 runs: from 6 s (7 atoms, 500 k-points, light settings) to 40 s (14 atoms, 250 k-points, spin-polarised, light settings) on 4 vCPUs (Intel Xeon), summing to 3.1 min.", "r²SCAN+D4 single point, 2 runs (14 atoms, 648 k-points, spin-polarised): 20 to 38 s each on 16 vCPUs.", "r²SCAN+D4 relaxation (7 atoms, 9×9×9 k-mesh, spin-polarised, 4 steps): 40 s on 4 vCPUs (Intel Xeon).", "r²SCAN+D4 relaxation, 3 runs (14 atoms, spin-polarised): from 20 s (300 k-points, 4 steps) to 75 s (300 k-points, 5 steps) on 16 vCPUs, summing to 2.2 min.", "r²SCAN+D4 single point with band energies, 5 runs (14 atoms, 648 k-points, bands at 163 k-points, spin-polarised): 18 to 41 s each on 16 vCPUs (AMD EPYC), summing to 2.3 min.", "Together these used 1.7 vCPU-hours."]}}